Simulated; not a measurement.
{"formula": "Rh6PtZn", "space_group": "C2/m", "property": "relaxed structure and formation energy", "method": {"name": "r²SCAN", "program": "dft", "known_error": "On alloys and other crystals with few anions or none in our tests, it missed measured formation enthalpies by 0.05 eV per atom and volumes by 1.5% on average. Its competing phases and elements may have used any of our builds. Put on one zero, their energies agreed within 0.13 meV per atom in nine of ten, but about one magnetic run in fifty ended in another state."}, "notes": ["A learned potential took the relaxation's first steps, and DFT finished it. No distortion of lower symmetry was looked for, except any that an order of spins or orbitals brings, so the crystal may be unstable against one.", "The values with spin–orbit coupling rest on a further run, with no atom moved. All the others leave it out.", "The hull is built from a list of measured and predicted phases of these elements, in the same method. Most of those were relaxed by a learned potential and then loosely by DFT, which in a few left the potential's cell as it was.", "In our tests the cohesive energies of 22 transition metals missed by 0.4 eV per atom on average, and a compound carries its elements' errors in proportion.", "The states at the Fermi level are averaged over about 0.1 eV.", "A label such as Rh1 counts that element's sites, in the structure's order.", "The formation energy is relative to fcc Rh, fcc Pt and hcp Zn.", "Our list of phases has no other structure of this formula, so none was compared."], "structure": {"cell": {"a": 8.504, "b": 3.826, "c": 7.638, "beta": 116.78}, "sites": [["Rh", "4i", 0.2456, 0, 0.8685], ["Rh", "4i", 0.2518, 0, 0.3793], ["Rh", "4i", 0.4995, 0, 0.7497], ["Pt", "2a", 0, 0, 0], ["Zn", "2c", 0, 0, 0.5]], "relaxed_in": "r²SCAN", "before_relaxation": {"source": "a calculated one from the Alexandria database", "space_group": "C2/m", "cell": {"a": 8.592, "b": 3.862, "c": 7.732, "beta": 116.85}, "sites": [["Rh", "4i", 0.2459, 0, 0.8692], ["Rh", "4i", 0.2518, 0, 0.379], ["Rh", "4i", 0.4995, 0, 0.7502], ["Pt", "2a", 0, 0, 0], ["Zn", "2c", 0, 0, 0.5]]}}, "values": {"formation_energy_eV_per_atom": -0.107, "energy_above_hull_meV_per_atom": 51, "cohesive_energy_eV_per_atom": 5.08, "band_gap_eV": 0.0, "states_at_fermi_level_per_eV_per_atom": 1.09, "unenhanced_sommerfeld_coefficient_mJ_per_K2_per_mol_of_atoms": 2.56, "density_g_per_cm3": 13.14, "volume_Å3_per_atom": 13.86, "magnetic_order": "none", "formation_energy_with_spin_orbit_eV_per_atom": -0.11, "band_gap_with_spin_orbit_eV": 0.0, "states_at_fermi_level_with_spin_orbit_per_eV_per_atom": 1.05, "dimensions_of_bonding": 3, "is_polar": false, "nearest_neighbours_Å": {"Rh–Zn": 2.64, "Rh–Rh": 2.66, "Rh–Pt": 2.69}, "neighbours": {"Rh1": "1 Zn at 2.64 Å, 8 Rh at 2.67 to 2.75 Å and 3 Pt (1 at 2.69 and 2 at 2.72 Å) [cuboctahedron]", "Rh2": "8 Rh at 2.66 to 2.71 Å, 3 Zn at 2.69 Å and 1 Pt at 2.72 Å [cuboctahedron]", "Rh3": "8 Rh at 2.66 to 2.74 Å, 2 Zn at 2.70 Å and 2 Pt at 2.70 Å [cuboctahedron]", "Pt": "12 Rh (2 at 2.69, 4 at 2.70 and 6 at 2.72 Å) [cuboctahedron]", "Zn": "12 Rh (2 at 2.64, 6 at 2.69 and 4 at 2.70 Å) [cuboctahedron]"}, "shortest_distances_of_other_pairs_Å": {"Pt–Zn": 3.82, "Pt–Pt": 3.83, "Zn–Zn": 3.83}, "lowest_mixture_of_other_formulas": [{"formula": "Rh", "share_of_atoms": 0.75}, {"formula": "PtZn", "space_group": "P4/mmm", "share_of_atoms": 0.25, "formation_energy_eV_per_atom": -0.632, "structure_is_from": "the Materials Project"}], "energy_above_that_mixture_meV_per_atom": 51}, "notes_on_the_results": {"notes": ["No lower state came from starting with parallel or opposed spins."]}, "run_times": {"relaxation_and_ground_state": ["The learned potential PET-MAD, first guess at the structure, which DFT may not use (8 atoms): 20 s on 4 vCPUs (AMD EPYC).", "r²SCAN single point, 18 runs (8 atoms): from 8 s (288 k-points, light settings) to 48 s (288 k-points, spin-polarised, light settings) on 4 vCPUs (AMD EPYC), summing to 8.2 min.", "r²SCAN single point, 3 runs: from 9 s (8 atoms, 882 k-points) to 16 s (16 atoms, 144 k-points, spin-polarised, light settings) on 16 vCPUs (AMD EPYC), summing to 41 s.", "r²SCAN relaxation (8 atoms, 400 k-points, 5 steps): 11 s on 16 vCPUs (AMD EPYC).", "r²SCAN single point with band energies (8 atoms, 400 k-points, bands at 546 k-points): 7 s on 16 vCPUs (AMD EPYC).", "r²SCAN single point with density of states (8 atoms, 192 k-points, 1,536-point k-mesh for the density of states): 10 s on 16 vCPUs (AMD EPYC).", "r²SCAN+SOC single point with density of states (8 atoms, 192 k-points, 1,536-point k-mesh for the density of states): 34 s on 16 vCPUs (AMD EPYC).", "Together these used 62 vCPU-minutes."]}}